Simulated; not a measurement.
{"formula": "FeP3O9", "space_group": "P-1", "property": "effective masses", "method": {"name": "r²SCAN+U without spin–orbit coupling or phonons, as the bare bands' conductivity masses, averaged over each edge's carriers at 300 K", "program": "The DFT code and BoltzTraP2 26.3.1"}, "notes": ["A carrier's mass is the harmonic mean over directions.", "The distance to the next band is the least at one k-point, among the states within 0.1 eV of the edge.", "The moments are held in their order, which a real crystal may have lost at 300 K. Another order, even of nearly the same energy, can halve or double a heavy mass.", "Values are capped at 50 mₑ. A heavier mass is only rough, and the interpolation's noise can make it far too light.", "These masses can depend strongly on the U, and with the same U two codes differed by a quarter in one of our tests. Real carriers in such a crystal may hop as small polarons, which are left out.", "The remaining notes are on the crystal's structure and ground state.", "In our tests on oxides, the gap in r²SCAN with a U missed measured ones by 0.5 eV on average, and was about as often too wide as too narrow.", "r²SCAN+U can choose the wrong magnetic order, or give one to a crystal that really has none."], "caution": "Some of these results are doubtful; see the notes after them.", "structure": {"cell": {"a": 6.509, "b": 6.937, "c": 7.292, "alpha": 74.26, "beta": 86.77, "gamma": 90.62}, "sites": [["Fe", "2i", 0.1472, 0.0992, 0.1376], ["P", "2i", 0.1295, 0.7584, 0.5473], ["P", "2i", 0.3349, 0.4029, 0.7595], ["P", "2i", 0.3522, 0.9825, 0.7722], ["O", "2i", 0.0579, 0.2372, 0.325], ["O", "2i", 0.1096, 0.8362, 0.3377], ["O", "2i", 0.1695, 0.9373, 0.9193], ["O", "2i", 0.1767, 0.3344, 0.9258], ["O", "2i", 0.2103, 0.5407, 0.5867], ["O", "2i", 0.3093, 0.8886, 0.6033], ["O", "2i", 0.3644, 0.213, 0.6692], ["O", "2i", 0.4463, 0.0881, 0.1534], ["O", "2i", 0.4692, 0.5037, 0.2232]], "relaxed_in": "r²SCAN+U (U = 2.5 eV on Fe)", "starting_structure": "a calculated one from the Alexandria database"}, "values": {"electron_mass_mₑ": "over 50", "electron_masses_by_direction_mₑ": {"at 2° from c": "over 50", "at 12° from [1−10]": "over 50", "at 14° from [110]": "over 50"}, "electron_density_of_states_mass_mₑ": 22, "effective_density_of_conduction_states_at_300_K_per_cm3": 2.6e+21, "distance_to_the_next_conduction_band_of_its_spin_eV": 0.0, "hole_mass_mₑ": 21, "hole_masses_by_direction_mₑ": {"at 6° from c": 11, "at 7° from [110]": 21, "at 9° from [1−10]": "over 50"}, "hole_density_of_states_mass_mₑ": 12, "effective_density_of_valence_states_at_300_K_per_cm3": 1.1e+21, "distance_to_the_next_valence_band_of_its_spin_eV": 0.0}, "ground_state": {"method": "r²SCAN+U", "program": "dft", "energy_above_hull_meV_per_atom": 59, "magnetic_order": "antiferromagnetic"}, "notes_on_the_results": {"notes": ["Electrons: 52 mₑ at 2° from c, 560 at 12° from [1−10] and 6400 at 14° from [110], with a harmonic mean of 140. Their density-of-states mass, with all bands and valleys, is 22.0 mₑ. At the edge's own wavevector, the next band of its spin lies 0.04 eV higher. Among the states within 0.1 eV of the edge, that vertical distance falls to zero.", "Holes: 10.8 mₑ at 6° from c, 20.7 at 7° from [110] and 440 at 9° from [1−10], with a harmonic mean of 21.0. Their density-of-states mass, with all bands and valleys, is 12.3 mₑ. At the edge's own wavevector, the next band of its spin lies 0.03 eV lower. Among the states within 0.1 eV of the edge, that vertical distance falls to zero.", "The magnetic cell is twice as large as the crystal's primitive cell. That folds the bands, so the next band can be the same one, brought from another wavevector.", "The remaining notes are on the crystal's structure and ground state.", "The crystal lies 59 meV per atom above another structure of this formula, a measured one (COD 1520966) in space group Cc."], "on_the_method": {"known_error": "We have no test on magnets or on bands as narrow as its electrons' and holes', whose masses depend strongly on the functional and the U, and whose real carriers often hop as small polarons."}}, "run_times": {"this_property": ["r²SCAN+U single point with band energies, 6 runs (52 atoms, 72 k-points, spin-polarised): from 78 s (bands at 50 k-points) to 3.7 min (bands at 160 k-points) on 16 vCPUs (AMD EPYC), summing to 15 min.", "BoltzTraP2, band interpolation and Boltzmann transport (52 atoms, 28 bands, 98 irreducible k-points): 6 s on 4 vCPUs (AMD EPYC).", "Together these used 4.1 vCPU-hours."]}}